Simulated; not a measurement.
{"formula": "Ta2VPt", "space_group": "Ama2", "property": "magnetic ordering temperature, exchange couplings and magnons", "method": {"name": "r²SCAN linear response, with a classical Monte Carlo", "program": "The DFT code and UppASD 6.0.2"}, "notes": ["The spins are turned slightly, with all the electrons free to relax, and the energy is mapped on E = −Σ J e·e over pairs of unit vectors, so a positive J favours parallel spins.", "The model leaves out anisotropy, which can hold a collinear order against a small gain.", "The Curie–Weiss temperature is much rougher than an ordering temperature, and can have the wrong sign where couplings compete.", "A coupling's neighbours are the number of such pairs that an atom of its first site has, on average.", "An element's sites are numbered as they come in the structure.", "The values leave out spin–orbit coupling.", "The remaining notes are on the crystal's structure and ground state.", "r²SCAN can give a metal moments that are too large, or that the real one lacks, and can choose the wrong order."], "caution": "Some of these results are doubtful; see the notes after them.", "structure": {"cell": {"a": 5.113, "b": 7.153, "c": 7.088}, "sites": [["Ta", "4a", 0, 0, 0], ["Ta", "4b", 0.25, 0.1259, 0.3869], ["V", "4b", 0.25, 0.3757, 0.1374], ["Pt", "4b", 0.25, 0.2538, 0.7585]], "relaxed_in": "r²SCAN", "starting_structure": "a calculated one from the Open Quantum Materials Database"}, "values": {"neel_temperature_K": null, "mean_field_temperature_K": null, "curie_weiss_temperature_K": 233, "model_keeps_the_order": false, "magnon_bandwidth_meV": null, "mean_spins_with_what_they_induce_μB": {"V": 0.98}, "chief_couplings": [{"pair": "V–V", "distance_Å": 3.11, "neighbours": 2, "spins": "opposed", "J_meV": -4.7}, {"pair": "V–V", "distance_Å": 4.73, "neighbours": 4, "spins": "opposed", "J_meV": -1.0}, {"pair": "V–V", "distance_Å": 5.04, "neighbours": 2, "spins": "parallel", "J_meV": 16.5}, {"pair": "V–V", "distance_Å": 5.04, "neighbours": 2, "spins": "parallel", "J_meV": 4.2}, {"pair": "V–V", "distance_Å": 5.11, "neighbours": 2, "spins": "parallel", "J_meV": 3.8}, {"pair": "V–V", "distance_Å": 6.91, "neighbours": 4, "spins": "opposed", "J_meV": 2.5}, {"pair": "V–V", "distance_Å": 7.18, "neighbours": 4, "spins": "parallel", "J_meV": 3.2}, {"pair": "V–V", "distance_Å": 7.18, "neighbours": 4, "spins": "parallel", "J_meV": 0.5}, {"pair": "V–V", "distance_Å": 10.07, "neighbours": 2, "spins": "parallel", "J_meV": -2.9}, {"pair": "V–V", "distance_Å": 10.07, "neighbours": 2, "spins": "parallel", "J_meV": 0.3}]}, "ground_state": {"method": "r²SCAN", "program": "dft", "energy_above_hull_meV_per_atom": 10, "magnetic_order": "antiferromagnetic", "kind_of_order_is_decided_in_this_method": false}, "notes_on_the_results": {"notes": ["In this calculation it is a metal. The moment on Ta2 (0.13 μB) counts as induced, and not as a spin. Induced moments are by Hirshfeld's partitioning.", "All of one atom's couplings add up to: V +58.8 meV. In such a sum each counts as positive where it favours this order. The model fades them out between 12 and 24 Å, and each sum is of the faded ones, though the chief couplings are given whole. In the model, parallel spins lie 0.76 meV per spin below this order, with the structure held.", "Cooled in UppASD, the model ends in a spiral or canted state, 2.6 meV per spin below this order. That gain is 8.0% of the cooled state's energy. In that state the V–V pairs at 5.04 Å that are parallel in this order have a mean cosine of +0.81, and the V–V pairs at 6.91 Å that are opposed in this order have a mean cosine of −0.07.", "In a classical Monte Carlo (UppASD) the cooled state orders at 172 K, against 246 K in mean field. Since that state isn't the collinear order that was calculated, neither of its temperatures is given as a value. Couplings from small turns may not hold so far from the calculated order, so they suggest only that turning some spins would lower it. Moments this small change their size as they turn, which the model leaves out, so the temperatures may be wrong by a factor of two or more.", "The response is on a k-mesh of 686 points, with a smearing of 0.1 eV.", "A metal's distant couplings converge slowly. In our test on 142 metals of up to 16 atoms, by the force theorem, a k-mesh 1.5 times as fine, with the couplings faded out by 36 Å, changed the mean-field temperature by a median 1%. It changed those stiffnesses and magnon speeds that we would give as values by a median 3%, and one in ten by over 14%, and it reversed the order's stability against small turns in 9 of the metals.", "The remaining notes are on the crystal's structure and ground state.", "The magnetic order is undecided, since the lowest states are too close to rank with confidence."]}, "run_times": {"this_property": ["r²SCAN single point (8 atoms, 108 k-points, spin-polarised, light settings): 17 s on 4 vCPUs (AMD EPYC).", "r²SCAN single point with exchange couplings (8 atoms, 686 k-points, spin-polarised): 12 min on 16 vCPUs (Intel Xeon).", "UppASD, classical Heisenberg Monte Carlo temperature scan with the model's ground state (2 spins and 902 couplings per cell, supercells of some thousands of spins): 18 min on 2 vCPUs (AMD EPYC).", "Together these used 3.7 vCPU-hours."]}}